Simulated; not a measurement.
{"film": "amorphous In–Zn oxide (In:Zn = 5:1)", "defect": "two added H, from a split H₂", "method": "Plane-wave PAW DFT in VASP 6.6.1, with the potentials In_d, Ga_d_GW, Zn, O and H, at 450 eV, in a periodic amorphous cell of about 72 metal atoms, made self-consistent at the one k-point (¼, ¼, ¼). Each run begins with a rough one in PBEsol, which in a charged cell gives a BRMIX warning, as it starts from neutral atoms. Every run is a single point at a structure that r²SCAN relaxed in our DFT code, in a cell that a learned potential had quenched. A defect's structure is a minimum from a search about one site. It needn't be the lowest there, nor its charge the stable one. The cell has one defect for about 100 O, and a uniform background cancels any charge. Its O are matched to the perfect film's by the least movement, which also names any vacant site, and a distance from the defect is from the nearest of that site and its H. r²SCAN and LAK are meta-GGAs, and HSE06 is a screened hybrid. A shift is a core electron's binding energy, as XPS sees it, less its element's mean in the perfect cell. An initial-state shift has no hole, and is that of the depth of r²SCAN's 1s level, for the metals too. A shift with the hole comes from the cost in total energy of taking an electron from one atom's O 1s, In 3d, Ga 2p or Zn 2p shell and out of the cell, while the valence electrons relax, without spin, and the atoms and the other core electrons are held. That cost less the 1s level's depth is set against its mean over eight O, or two atoms of that metal, drawn at random from the perfect cell, and the difference is added to the initial-state shift. A defect's cell is aligned with the perfect one on the levels of the half of the atoms that lie furthest from the defect. The atoms described are any hydroxyl's O, the nearest metal to any H on metal and, where electrons are trapped, the nearby metal or pair of metals whose spheres gain most s electrons in r²SCAN. Beside an H, those must also match the metals that hold the electrons in our DFT code. If that leaves no O or no metal, the most changed one is added, which is that within 4 Å whose 1s level the defect moves most, up or down. In, Ga and Zn count as bonded to O within 2.65, 2.35 and 2.5 Å, and to H within 2.45, 2.2 and 2.25, and H to O within 1.3.", "film's_making": "The film is modelled by 7 cubic, periodic and stoichiometric cells of 174 atoms, with no surface and no hydrogen of their own. A learned potential cooled each from a melt, at 30 K/ps from 1,900 to 700 K, at no pressure. Most compositions were cooled more slowly, but those like this one then tend to crystallise. 1 more of this film's cells was dropped for beginning to crystallise. r²SCAN relaxed the cells to zero pressure, though a cube keeps a shear stress of about 1 GPa, and aged them: it put a vacancy (neutral, and +2) or a proton at each O, or a hydride beside each metal atom, relaxed, undid that and relaxed again, and kept any form that was over 0.04 eV lower with no O–O or metal–metal bond. A wider search can still find lower ones. A sputtered or ALD film isn't made so, and its structure may differ.", "known_errors": "An initial-state shift can have the wrong sign beside a defect: in our first 450 or so defects, r²SCAN's hole added 0.4 to 1.0 eV at a hydroxyl, and took 0.3 to 1.0 eV from a metal with trapped electrons, 0.2 ± 0.1 from a hydride's metal and 0.1 ± 0.2 from an O beside a vacancy. Beside a charged defect that was alone, with no free carriers, the shifts would be roughly 0.2 eV higher for each positive charge and lower for each negative one, which can be 100% of them, and that isn't added. The few drawn atoms leave the zero of the shifts with a hole unsure by about 0.04 eV, or 8% of a shift of 0.5 eV. In five defects' cells, a cutoff of 600 eV or four k-points moved r²SCAN's shifts by at most 0.01 eV, or 2% of their mean size. Between gases, such shifts were within about 5% of those of PySCF with all electrons, though each metal had only two or three gases. No larger cell was tried, and no second code has repeated a film.", "lab_check": "Against hydroxyls' measured O 1s shifts in eight crystalline hydroxides and oxyhydroxides, r²SCAN's were 14% (0.16 eV) off on average, mostly too small, which passes our bar of 25%. LAK's and HSE06's were 12% off. In amorphous InGaZnO₄, ZnGa₂O₄ and ZnAl₂O₄, seven separations of O 1s from a metal's line, less the same in that metal's own oxide, were 92% (0.23 eV) off in r²SCAN, which misses that bar, though the sources themselves scatter by 0.1 to 0.3 eV. The shifts of metal–metal bonds in GaSe and InSe had the right sign and were 33% too small, but are too few for a test. No shift at a vacancy or a hydride was checked.", "series": "XPS shifts: split H₂ molecules in amorphous In–Zn oxide (In:Zn = 5:1)", "cell": {"name": "cell 1, site 146", "atoms_with_no_defect": "In60 Zn12 O102", "side_Å": 13.3, "film's_density_g/cm³": 6.63}, "charge": "0", "hydrogen_is": "one H on metal and a hydroxyl", "atoms_within_4_Å_of_the_defect_or_described_below,_by_their_numbers_in_this_cell,_xyz_in_Å": "H 174: 0.00 0.00 0.00; H 175: 0.86 -1.07 -1.93; O 146: -0.71 0.36 0.56; In 44: 2.43 -1.80 -1.33; Zn 66: 1.67 0.75 -3.08; Zn 69: -1.26 -0.92 -2.96; O 84: -0.37 0.73 -3.43; O 128: 3.30 0.05 -2.18; O 116: -1.23 -2.73 -2.32; In 7: -2.57 0.95 -0.38; In 21: -1.63 -1.17 2.02; O 89: 2.16 -1.71 0.76; In 39: -0.02 2.24 1.80; O 104: 2.01 -3.79 -2.20; O 165: 1.26 0.85 2.62; In 13: 0.21 -3.91 -3.16; O 134: 1.84 -2.13 -4.85; O 161: 1.67 2.17 -1.78; O 109: -2.92 -0.60 -1.78; O 157: -3.33 -0.26 1.22; O 117: -1.95 -2.87 0.83; O 154: -0.42 3.58 0.30; In 42: 2.96 -0.32 2.11; O 119: -2.39 2.34 -1.81; O 88: -1.41 -1.24 -5.00; O 142: -0.56 -0.76 3.72; O 129: 4.47 -2.29 -1.33; O 137: -1.76 1.84 2.93; O 163: 1.79 1.07 -5.08", "atoms": [{"line": "O 1s of atom 146", "is": "a hydroxyl's O", "neighbours_(and_how_many_O_each_metal_has)": "In at 2.17 Å (5 O), In at 2.30 Å (5 O), In at 2.36 Å (5 O); H at 0.970 Å", "from_the_defect_Å": 0.97, "in_the_perfect_film": "In at 2.06 Å (5 O), In at 2.14 Å (5 O), In at 2.15 Å (5 O)", "moved_from_there_Å": 0.06, "initial-state_shift_in_r²SCAN_eV": 1.5, "of_which_the_change_from_the_perfect_film_eV": 1.85, "shift_with_the_hole_eV": {"r²SCAN": 2.33, "LAK": 2.47, "HSE06": 2.36}}, {"line": "In 3d of atom 44", "is": "the nearest metal to an H on metal", "neighbours": "O at 2.10, 2.11, 2.20 and 2.21 Å; H at 1.83 Å; nearest metal Zn at 3.18 Å", "from_the_defect_Å": 1.83, "in_the_perfect_film": "O at 2.04, 2.07, 2.09 and 2.09 Å; nearest metal In at 3.20 Å", "moved_from_there_Å": 0.23, "initial-state_shift_in_r²SCAN_eV": -0.23, "of_which_the_change_from_the_perfect_film_eV": -0.33, "shift_with_the_hole_eV": {"r²SCAN": -0.38, "LAK": -0.44, "HSE06": -0.4}}], "other_atoms_within_4_Å": {"columns": "the atom (and its neighbours), its distance from the defect in Å, its initial-state shift in r²SCAN, and the change in that from the perfect film, in eV", "rows": ["Zn 66 (4 O) 2.30 -0.04 -0.03", "Zn 69 (4 O) 2.36 0.22 0.04", "O 84 (In2Zn2) 2.65 0.37 -0.14", "O 128 (In3Zn) 2.69 -0.45 -0.57", "O 116 (In2Zn) 2.70 -0.21 -0.13", "In 7 (5 O) 2.77 0.12 0.42", "In 21 (5 O) 2.85 0.35 0.33", "O 89 (In3) 2.86 -0.54 -0.24", "In 39 (5 O) 2.87 0.30 0.38", "O 104 (In3Zn) 2.96 0.11 -0.26", "O 165 (In3) 3.03 -0.24 0.14", "In 13 (4 O) 3.16 0.09 -0.07", "O 134 (In3) 3.26 0.31 -0.04", "O 161 (In2Zn) 3.27 -0.47 -0.07", "O 109 (In3Zn) 3.47 0.46 0.10", "O 157 (In3Zn) 3.56 0.10 0.36", "O 117 (In4) 3.57 0.15 0.11", "O 154 (In3) 3.62 -0.17 0.08", "In 42 (6 O) 3.64 -0.03 -0.06", "O 119 (In3) 3.81 -0.48 -0.09", "O 88 (In3Zn) 3.82 0.30 -0.05", "O 142 (In3Zn) 3.84 0.09 0.16", "O 129 (In2Zn) 3.86 -0.57 -0.15", "O 137 (In3) 3.88 -0.11 0.17", "O 163 (In3Zn) 3.92 0.50 -0.12"]}, "initial-state_shifts_in_r²SCAN_of_the_cell's_101_O_other_than_a_hydroxyl's": {"mean_change_from_the_perfect_film_of_the_18_within_4_Å_eV": -0.04, "greatest_eV": {"here": 0.65, "at_the_same_sites_in_the_perfect_film": 0.69}, "number_over_+0.8_eV": {"here": 0, "at_the_same_sites_in_the_perfect_film": 0}}, "mean_seconds_for_one_hole_on_16_vCPUs,_with_the_last_two_starting_from_r²SCAN's_orbitals": {"the start in PBEsol": 268, "r²SCAN": 370, "LAK": 566, "HSE06": 2652}, "run_times": ["r²SCAN ground state, with core levels and field gradients, in VASP, 2 runs (174 to 176 atoms): 611 to 740 s each on 16 vCPUs (AMD EPYC).", "single points with a core hole in r²SCAN, then LAK, then HSE06, in VASP, 2 runs (176 atoms): 3,062 to 4,654 s each on 16 vCPUs (AMD EPYC, Intel Xeon).", "LAK ground state, with core levels and field gradients, in VASP (176 atoms): 692 s on 16 vCPUs (AMD EPYC).", "HSE06 ground state, with core levels and field gradients, in VASP (176 atoms): 4,071 s on 16 vCPUs (AMD EPYC)."]}